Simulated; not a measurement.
{"material": "amorphous La₀.₉Si₀.₁O₁.₅₅ on GaAs", "family": "amorphous insulators on silicon, germanium and other cubic channels", "design": {"channel": "GaAs", "host": "La", "guest": "Si", "share": 0.1, "nitrogen": 0}, "what": "band alignment of amorphous La₀.₉Si₀.₁O₁.₅₅ and GaAs(001), as the mean of 10 stacks", "method": "A stack is periodic, with two abrupt interfaces on GaAs(001), and has no native oxide, interlayer, hydrogen or fixed charge. Both of the channel's faces end in Ga. The insulator has just enough extra anions to take the electrons of the faces' cut bonds. The insulator was melted and quenched between the faces by the learned potential PET-MAD, with every mass set to 25 u, under restraints that keep the channel whole, its back bonds free of anions, the anions apart and the film unpolarised. Then r²SCAN relaxed it for up to about eight steps at one k-point, with the channel's inner planes held, and lined up the two sides by the potentials at their atoms. The insulator's edges are medians over 6 cells of the glass alone, which PET-MAD quenched and r²SCAN relaxed. They are from PBE0 with 1/ε∞ of exact exchange, in one snapshot of PET-MAD's zero-point and 300 K vibrations. The channel's edges are HSE06's at r²SCAN's lattice, with the valence edge raised as spin–orbit coupling raises r²SCAN's. The code is our DFT code, but for the channel's lattice and spin–orbit shift and the glass's ε∞, which are VASP's. The optical permittivity is from r²SCAN in VASP.", "check_against_measurements": {"summary": "This method failed its check, against internal photoemission from one group on 12 channels and photoemission from seven groups on silicon. Between channels, a change in the insulator's conduction edge over the channel's valence edge was 0.68 eV off (root mean square), where 0.5 was allowed and predicting no change gives 0.70. A change of insulator was 0.69 eV off for electrons, against 0.64, and 0.87 for holes, against 0.92. Without silica, both were about twice as far off as predicting no change. Against internal photoemission, the conduction edges of insulators other than silica lay 0.5 eV too low on silicon, on average, and 0.5 eV too high on germanium. Barriers for holes were 0.7 eV too high on average, and Al₂O₃'s and HfO₂'s on silicon 0.9 to 2.3 eV too high. Nine of the alloy channels weren't compared, SiGe among them. The channel's gap, which the barrier for electrons subtracts, is unchecked, as are the density, the permittivity and the bonds.", "properties": {}}, "caveats": ["The potential feels no long-range field, and it sets where the ions near the interface end up, and so the interface's dipole. Melting eight pairs again in r²SCAN moved their mean barriers by up to 0.7 eV, and the standard errors leave that out.", "A stack has a gap if r²SCAN gives it over 0.3 eV at its one k-point. The others are averaged in, and the mean is unsound if they are the majority.", "By our own rule, a cell is partly crystallised if its cations' strongest Bragg peak is over half a perfect crystal's. Glassy ones have 0.15 to 0.4 of it, and some lie between.", "The hybrid's gaps of these glasses can miss those of real films by about 2 eV either way. Silica's is 9.9 eV against a measured 8.9 (Afanas'ev and Stesmans, 2000)."], "against_photoemission": "This very pair wasn't compared. In the check's AlLaO₃ on GaAs, the insulator's conduction edge over the channel's valence edge is 0.48 eV above one group's measured value, and the barrier for holes is 0.13 eV below what follows from that group's gap of the insulator. This design may miss by another amount.", "percent_of_stacks_with_a_gap": 100.0, "channel_gap_ev": 1.231, "values": {"electron_barrier_ev": 2.08, "hole_barrier_ev": 2.129, "insulator_gap_ev": 5.441, "density_g_cm3": 5.859, "optical_permittivity": 4.003}, "standard_errors_of_sampling": {"electron_barrier_ev": 0.095, "hole_barrier_ev": 0.083, "insulator_gap_ev": 0.071, "density_g_cm3": 0.034, "optical_permittivity": 0.032}, "standard_deviation_between_stacks_ev": 0.242, "with_the_glass_edges_from": {"r2scan": {"electron_barrier_ev": 1.399, "hole_barrier_ev": 1.213}, "hse06": {"electron_barrier_ev": 1.739, "hole_barrier_ev": 1.871}, "dielectric_dependent_pbe0_at_rest": {"electron_barrier_ev": 2.091, "hole_barrier_ev": 2.261}}, "partly_crystallised_but_counted_with_the_rest": {"stacks": "0 of 10", "cells_of_the_glass": "0 of 6"}, "definitions": "The barrier for holes is the channel's valence edge less the insulator's, and that for electrons is the insulator's conduction edge less the channel's. By our own rule, the glass's valence edge passes over one filled level for every 20 anions, which in oxides usually puts it 0.2 to 0.7 eV under the highest, and with nitrogen can put it further. Its conduction edge passes over up to as many empty levels that are spread over fewer than ten atoms.", "run_times": ["r²SCAN and HSE06 on the channel's crystal in our DFT code (8 atoms): 46 s on 16 vCPUs (Intel Xeon).", "melt, quench and vibrations of the glass with PET-MAD, 6 runs (97 atoms): 786 to 857 s each on 4 vCPUs (Intel Xeon).", "r²SCAN relaxation of the glass in our DFT code, 6 runs (97 atoms): 129 to 767 s each on 16 vCPUs (AMD EPYC, Intel Xeon).", "levels of the glass in our DFT code, once with HSE06 and twice with dielectric-dependent PBE0, 6 runs (97 atoms): 252 to 488 s each on 16 vCPUs (AMD EPYC, Intel Xeon).", "melt and quench of the insulator on the channel with PET-MAD, 10 runs (220 atoms): 1,036 to 1,481 s each on 16 vCPUs (AMD EPYC).", "r²SCAN relaxation of the stack in our DFT code, 10 runs (220 atoms): 282 to 571 s each on 16 vCPUs (AMD EPYC, Intel Xeon)."]}